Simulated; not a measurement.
{"material": "Ir(111) on Sc-ended ScB₂(0001) (aluminium diboride structure)", "family": "metal films on ceramics with which they would react", "design": {"metal": "Ir(111)", "substrate": "ScB2(0001):Sc"}, "interface": "Ir(111) on Sc-ended ScB₂(0001) (aluminium diboride structure)", "metal_structure": "fcc", "model": "A clean film on a clean face, at 0 K. It is strained to a common cell with at least six of its atoms to a layer, and never to a smaller one or a multiple of that, even where the two lattices match, so it usually meets the face at many different sites. The work of adhesion is the work to part them, or twice the metal's surface energy if that is less. The contact angle follows from it by the Young–Dupré equation.", "method": "r²SCAN+rVV10 with PAW at 450 eV, in the DFT code. The learned potential PET-MAD searched for the face's reconstruction and the film's placing, and DFT relaxed the lowest that it found, with the ceramic's lower half held and the film's outer layers rigid. There is no dipole correction. Each material's crystal and surface energy, and an insulator's band edges, were calculated once beforehand, and aren't among this design's timed runs.", "check_against_measurements": {"summary": "This method failed its check. On 45 pairs that would react, changes in the work of adhesion were 1.3 J/m² from those of liquid drops, mostly read at second hand, where 0.45 was allowed and predicting none gives 0.94. Under half of the large changes had the right sign. The drops' works were divided by 0.78, for temperature. A real drop lies on the products of its reaction, while this film lies on the unreacted crystal. The angle was not scored, and the height and any barrier are unchecked.", "properties": {}}, "warnings": ["This face's ending names its highest atoms, or an ionic crystal's highest cation, which needn't make up its whole outer plane."], "work_of_adhesion_J_per_m2": 5.39, "work_to_part_J_per_m2": 5.39, "work_to_part_before_sides_relax_J_per_m2": 5.61, "work_to_part_by_PET_MAD_J_per_m2": 4.77, "given_back_as_sides_relax_J_per_m2": {"film": 0.18, "ceramic": 0.05}, "contact_angle_degrees": 31, "metal_surface_energy_J_per_m2": 2.91, "ceramic_surface_energy_mean_of_both_faces_J_per_m2": 3.67, "first_layer_above_highest_ceramic_atom_angstrom": 2.27, "first_layer_to_nearest_ceramic_atom": {"Ir–B": {"least_angstrom": 4.04, "mean_angstrom": 4.12, "film_atoms": 9, "film_atoms_near_the_least": 9, "near_means_within_angstrom": 0.35}, "Ir–Sc": {"least_angstrom": 2.49, "mean_angstrom": 2.61, "film_atoms": 9, "film_atoms_near_the_least": 9, "near_means_within_angstrom": 0.35}}, "in_the_top_angstrom_of_a_cell_of_the_bare_face": "1 Sc", "area_angstrom2": 59.7, "film_principal_strains": [0.0212, 0.0212], "angle_as_laid_between_film_shortest_in_plane_bond_and_face_shortest_repeat_degrees": 19.1, "k_mesh": [4, 4, 1], "crystals": ["ScB₂ is indexed in P6/mmm, with a = 3.139 Å, c = 3.518 Å, as DFT relaxed it. It started from the Crystallography Open Database's entry 1510831, which PET-MAD relaxed first."], "structure_relaxed_by_PET_MAD": {"cell_angstrom": [[-7.849, 2.719, 0.0], [1.57, -8.156, 0.0], [0.0, 0.0, 28.64]], "elements": ["B", "B", "B", "B", "B", "B", "B", "B", "B", "B", "B", "B", "B", "B", "Sc", "Sc", "Sc", "Sc", "Sc", "Sc", "Sc", "B", "B", "B", "B", "B", "B", "B", "B", "B", "B", "B", "B", "B", "B", "Sc", "Sc", "Sc", "Sc", "Sc", "Sc", "Sc", "B", "B", "B", "B", "B", "B", "B", "B", "B", "B", "B", "B", "B", "B", "Sc", "Sc", "Sc", "Sc", "Sc", "Sc", "Sc", "Ir", "Ir", "Ir", "Ir", "Ir", "Ir", "Ir", "Ir", "Ir", "Ir", "Ir", "Ir", "Ir", "Ir", "Ir", "Ir", "Ir", "Ir", "Ir", "Ir", "Ir", "Ir", "Ir", "Ir", "Ir", "Ir", "Ir", "Ir", "Ir", "Ir", "Ir", "Ir", "Ir", "Ir", "Ir", "Ir"], "positions_angstrom": [[-3.143, -3.626, 5.5], [-4.713, -0.907, 5.5], [-6.283, 1.812, 5.5], [-0.004, -3.626, 5.5], [-1.574, -0.907, 5.5], [-1.574, -6.345, 5.5], [-6.283, -3.626, 5.5], [-1.57, -4.535, 5.5], [-3.14, -1.816, 5.5], [-4.71, 0.903, 5.5], [-6.279, -1.816, 5.5], [-0.0, -1.816, 5.5], [-0.0, -7.254, 5.5], [-4.71, -4.535, 5.5], [-3.141, -5.439, 7.097], [-4.711, -2.72, 7.097], [-6.28, -0.002, 7.097], [-0.002, -5.439, 7.097], [-1.571, -2.72, 7.097], [-3.141, -0.002, 7.097], [-0.002, -0.002, 7.097], [-3.139, -3.625, 8.917], [-4.709, -0.906, 8.917], [-6.279, 1.812, 8.917], [-0.0, -3.625, 8.917], [-1.57, -0.906, 8.917], [-1.57, -6.344, 8.917], [-6.279, -3.625, 8.917], [-1.57, -4.531, 8.917], [-3.139, -1.812, 8.917], [-4.709, 0.906, 8.917], [-6.279, -1.812, 8.917], [-0.0, -1.812, 8.917], [-0.0, -7.25, 8.917], [-4.709, -4.531, 8.917], [-3.141, -5.437, 10.679], [-4.708, -2.718, 10.672], [-6.273, -0.0, 10.675], [-0.0, -5.433, 10.673], [-1.569, -2.718, 10.671], [-3.136, 0.006, 10.675], [0.001, -0.001, 10.672], [-3.146, -3.618, 12.456], [-4.686, -0.911, 12.46], [-6.282, 1.791, 12.466], [0.002, -3.624, 12.453], [-1.561, -0.911, 12.447], [-1.564, -6.329, 12.469], [-6.28, -3.628, 12.454], [-1.571, -4.524, 12.461], [-3.134, -1.814, 12.452], [-4.691, 0.901, 12.471], [-6.268, -1.82, 12.448], [0.01, -1.827, 12.458], [0.01, -7.237, 12.452], [-4.726, -4.538, 12.455], [-3.195, -5.407, 14.193], [-4.729, -2.732, 14.246], [-6.228, -0.073, 14.235], [0.029, -5.383, 14.246], [-1.577, -2.696, 14.233], [-3.055, 0.013, 14.224], [1.54, -8.19, 14.238], [-2.487, -8.3, 16.565], [-3.334, -2.856, 16.497], [-7.628, -6.483, 16.476], [-2.827, -5.598, 16.667], [-8.616, -1.089, 16.5], [-5.041, -7.252, 16.562], [-8.142, -3.874, 16.523], [-6.07, -1.932, 16.484], [-5.401, -4.591, 16.509], [-3.998, -8.593, 18.774], [-4.97, -3.114, 18.766], [-1.328, -9.498, 18.759], [-4.441, -5.838, 18.789], [-2.332, -4.056, 18.778], [-6.567, -7.689, 18.761], [-1.825, -6.828, 18.788], [-7.587, -2.293, 18.764], [-7.033, -4.975, 18.758], [-7.069, -0.742, 20.926], [-6.546, -3.46, 20.926], [-4.453, -1.648, 20.926], [-6.023, -6.179, 20.926], [-3.93, -4.367, 20.926], [-1.837, -2.554, 20.926], [-3.407, -7.086, 20.926], [-1.314, -5.273, 20.926], [-0.79, -7.992, 20.926], [-2.36, -8.294, 23.14], [-3.407, -2.856, 23.14], [-7.592, -6.481, 23.14], [-2.883, -5.575, 23.14], [-8.639, -1.044, 23.14], [-4.976, -7.388, 23.14], [-8.116, -3.763, 23.14], [-6.023, -1.95, 23.14], [-5.5, -4.669, 23.14]]}, "structure_relaxed_by_DFT": {"cell_angstrom": [[-7.849, 2.719, 0.0], [1.57, -8.156, 0.0], [0.0, 0.0, 28.64]], "elements": ["B", "B", "B", "B", "B", "B", "B", "B", "B", "B", "B", "B", "B", "B", "Sc", "Sc", "Sc", "Sc", "Sc", "Sc", "Sc", "B", "B", "B", "B", "B", "B", "B", "B", "B", "B", "B", "B", "B", "B", "Sc", "Sc", "Sc", "Sc", "Sc", "Sc", "Sc", "B", "B", "B", "B", "B", "B", "B", "B", "B", "B", "B", "B", "B", "B", "Sc", "Sc", "Sc", "Sc", "Sc", "Sc", "Sc", "Ir", "Ir", "Ir", "Ir", "Ir", "Ir", "Ir", "Ir", "Ir", "Ir", "Ir", "Ir", "Ir", "Ir", "Ir", "Ir", "Ir", "Ir", "Ir", "Ir", "Ir", "Ir", "Ir", "Ir", "Ir", "Ir", "Ir", "Ir", "Ir", "Ir", "Ir", "Ir", "Ir", "Ir", "Ir", "Ir"], "positions_angstrom": [[-3.143, -3.626, 5.5], [-4.713, -0.907, 5.5], [-6.283, 1.812, 5.5], [-0.004, -3.626, 5.5], [-1.574, -0.907, 5.5], [-1.574, -6.345, 5.5], [-6.283, -3.626, 5.5], [-1.57, -4.535, 5.5], [-3.14, -1.816, 5.5], [-4.71, 0.903, 5.5], [-6.279, -1.816, 5.5], [-0.0, -1.816, 5.5], [-0.0, -7.254, 5.5], [-4.71, -4.535, 5.5], [-3.141, -5.439, 7.097], [-4.711, -2.72, 7.097], [-6.28, -0.002, 7.097], [-0.002, -5.439, 7.097], [-1.571, -2.72, 7.097], [-3.141, -0.002, 7.097], [-0.002, -0.002, 7.097], [-3.139, -3.625, 8.917], [-4.709, -0.906, 8.917], [-6.279, 1.812, 8.917], [0.0, -3.625, 8.917], [-1.57, -0.906, 8.917], [-1.57, -6.344, 8.917], [-6.279, -3.625, 8.917], [-1.57, -4.531, 8.917], [-3.139, -1.812, 8.917], [-4.709, 0.906, 8.917], [-6.279, -1.812, 8.917], [0.0, -1.812, 8.917], [0.0, -7.25, 8.917], [-4.709, -4.531, 8.917], [-3.146, -5.438, 10.662], [-4.713, -2.718, 10.657], [-6.28, 0.001, 10.661], [-0.006, -5.436, 10.659], [-1.573, -2.719, 10.657], [-3.143, 0.004, 10.66], [-0.003, -0.0, 10.658], [-3.155, -3.618, 12.427], [-4.698, -0.906, 12.428], [-6.294, 1.801, 12.446], [-0.009, -3.618, 12.42], [-1.57, -0.906, 12.413], [-1.582, -6.328, 12.45], [-6.291, -3.625, 12.417], [-1.586, -4.525, 12.435], [-3.148, -1.806, 12.416], [-4.711, 0.909, 12.456], [-6.279, -1.817, 12.416], [-0.001, -1.822, 12.42], [-0.0, -7.232, 12.422], [-4.735, -4.532, 12.429], [-3.229, -5.395, 14.155], [-4.736, -2.723, 14.198], [-6.252, -0.089, 14.185], [0.013, -5.382, 14.191], [-1.588, -2.699, 14.166], [-3.062, 0.018, 14.166], [1.52, -8.18, 14.196], [-2.456, -8.322, 16.496], [-3.319, -2.862, 16.418], [-7.614, -6.51, 16.449], [-2.814, -5.61, 16.6], [-8.601, -1.071, 16.416], [-5.023, -7.258, 16.485], [-8.115, -3.889, 16.442], [-6.061, -1.951, 16.448], [-5.372, -4.608, 16.438], [-3.977, -8.604, 18.698], [-4.968, -3.134, 18.687], [-1.326, -9.51, 18.674], [-4.425, -5.849, 18.713], [-2.33, -4.068, 18.697], [-6.545, -7.695, 18.676], [-1.81, -6.834, 18.715], [-7.588, -2.287, 18.682], [-7.029, -4.978, 18.675], [-7.063, -0.746, 20.838], [-6.54, -3.464, 20.838], [-4.447, -1.652, 20.838], [-6.017, -6.183, 20.838], [-3.924, -4.371, 20.838], [-1.831, -2.558, 20.838], [-3.4, -7.09, 20.838], [-1.308, -5.277, 20.838], [-0.784, -7.996, 20.838], [-2.354, -8.298, 23.052], [-3.4, -2.86, 23.052], [-7.586, -6.485, 23.052], [-2.877, -5.579, 23.052], [-8.633, -1.048, 23.052], [-4.97, -7.392, 23.052], [-8.11, -3.767, 23.052], [-6.017, -1.954, 23.052], [-5.493, -4.673, 23.052]]}, "notes_on_the_results": {"warnings": ["By PET-MAD's energies of known phases, these two would react, by 0.22 eV an atom. This is their contact before any new phase has grown."]}, "run_times": ["search of a film's placings with PET-MAD (99 atoms): 37 s on 16 vCPUs (AMD EPYC).", "r²SCAN+rVV10 relaxation of a slab, 5 runs (36 to 99 atoms): 46 to 225 s each on 16 vCPUs (AMD EPYC, Intel Xeon)."]}